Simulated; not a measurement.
{"formula": "Sr12MgZn5", "space_group": "Immm", "property": "Bader charges", "method": {"name": "r²SCAN, with Bader's analysis of the density", "program": "our DFT code", "known_error": "In our tests on over 100 crystals, our DFT code's and VASP's mean charges of an element differed by 0.01 e in the median, and by about 0.3 e at most, in perchlorates, where our DFT code's match a calculation with all the electrons."}, "notes": ["Sites are numbered by element in the order of the structure's list, and are given only where an element's atoms differ by 0.05 e or more.", "A Bader charge is not an oxidation state: in a salt it's usually smaller, and in an alloy it also counts how the atoms share the space.", "Our own script averages the atoms' charges, and gives any maximum of the density on a bond between two like atoms of a non-metal or metalloid to those atoms.", "The remaining notes are on the crystal's structure and ground state.", "r²SCAN can give a metal moments that are too large, or that the real one lacks, and can choose the wrong order."], "caution": "Some of these results are doubtful; see the notes after them.", "structure": {"cell": {"a": 10.722, "b": 11.305, "c": 11.8}, "sites": [["Sr", "8l", 0, 0.1849, 0.2653], ["Sr", "8m", 0.315, 0, 0.1679], ["Sr", "8n", 0.2227, 0.3235, 0], ["Mg", "2a", 0, 0, 0], ["Zn", "2c", 0.5, 0.5, 0], ["Zn", "4h", 0, 0.3399, 0.5], ["Zn", "4j", 0.5, 0, 0.3915]], "relaxed_in": "r²SCAN", "starting_structure": "a calculated one from the Alexandria database"}, "values": {"mean_charges_e": null}, "ground_state": {"method": "r²SCAN", "program": "our DFT code", "energy_above_hull_meV_per_atom": 25, "magnetic_order": "ferrimagnetic", "kind_of_order_is_decided_in_this_method": false}, "notes_on_the_results": {"notes": ["A run for this analysis departs from the ground state's: a moment differs by 0.43 μB. So one of the two isn't converged, or they are in different states. For that reason its figures, which follow, don't count as the crystal's values.", "Bader charges, in e, as each element's mean: Sr +0.98, Mg −2.25 and Zn −1.90.", "Where an element's atoms differ, their charges by site are: Sr1 +0.83, Sr2 +1.02, Sr3 +1.09, Zn1 −1.97, Zn2 −2.04 and Zn3 −1.74.", "The atoms' regions have mean volumes, in Å³, of: Sr 31.3, Mg 78.6 and Zn 52.1.", "The remaining notes are on the crystal's structure and ground state.", "The magnetic order is undecided, since the lowest states are too close to rank with confidence."]}, "run_times": {"this_property": ["Our DFT code, r²SCAN single point with Bader charges, 2 runs (18 atoms, 192 k-points, spin-polarised): 6.6 to 25 min each on 16 vCPUs (AMD EPYC)."]}}